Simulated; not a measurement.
{"formula": "Pb3O2(SeO3)", "space_group": "Cmc2_1", "property": "second-order optical susceptibility", "method": {"name": "r²SCAN perturbation theory to third order, for the electrons at low frequency with the ions held, on the structure from r²SCAN+rVV10", "program": "The DFT code, with our own scripts for the figures over directions", "known_error": "In our tests on 17 crystals with gaps over 1.5 eV in r²SCAN, a main entry was typically 15% from the one measured with infrared light and at worst 3 times it, in NaNO₂, and small entries were far rougher."}, "notes": ["The response has local fields but no excitons, and keeps r²SCAN's own gap, which is about 3.0 eV on its k-mesh, though a mesh can miss the band edges.", "d is half of χ⁽²⁾, in Voigt's notation with x, y and z along a, b and c. Symmetry, and Kleinman's at low frequency, gives the entries that aren't listed, and all change sign in the inverted crystal.", "A powder's d is Kurtz and Perry's root mean square over orientations, which ignores phase matching. The largest d is a size, without its sign.", "Miller's ratio is the powder's d over the cube of the mean linear susceptibility.", "Where a cation has a lone pair, as Pb, Bi and Sn can, r²SCAN can greatly overstate the polar distortion, as it did in PbTiO₃ and Sn₂P₂S₆.", "The tests that give the known error had no compound of Pb.", "The values leave out spin–orbit coupling.", "The remaining notes are on the crystal's structure and ground state.", "The gap in r²SCAN+rVV10 is typically 20 to 30% too narrow, by our tests.", "With spin–orbit coupling a gap in r²SCAN+rVV10 is usually too narrow, so it needn't be nearer the real one than the gap without."], "values": {"powder_d_pm_per_V": 5.54, "largest_d_with_pump_and_harmonic_polarised_alike_pm_per_V": 9.11, "light_polarised_for_that_d": "along c", "d_pm_per_V": {"d33": 9.11, "d31": 3.59, "d32": 2.42}, "refractive_indices_for_light_polarised": {"along a": 2.281, "along b": 2.241, "along c": 2.209}, "miller_ratio_pm_per_V": 0.084}, "structure": {"cell": {"a": 10.523, "b": 10.64, "c": 5.728}, "sites": [["Pb", "4a", 0, 0.1182, 0], ["Pb", "8b", 0.2469, 0.1146, 0.4993], ["Se", "4a", 0, 0.3721, 0.5542], ["O", "4a", 0, 0.2198, 0.4664], ["O", "8b", 0.1284, 0.4308, 0.4063], ["O", "8b", 0.134, 0.0026, 0.2364]], "relaxed_in": "r²SCAN+rVV10", "starting_structure": "a measured one from the Crystallography Open Database"}, "ground_state": {"method": "r²SCAN+rVV10", "program": "dft", "energy_above_hull_meV_per_atom": 0, "magnetic_order": "none"}, "run_times": {"this_property": ["r²SCAN DFPT Raman tensors and χ⁽²⁾ with their ground state (18 atoms, 3×3×3 k-mesh, 80-point k-mesh for the density and further k-points of its own for the field's response): 3.5 min on 16 vCPUs (Intel Xeon)."]}}